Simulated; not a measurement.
{"formula": "Cs2LiGaAs2", "space_group": "Ibam", "property": "effective masses", "method": {"name": "r²SCAN+rVV10 without spin–orbit coupling or phonons, as the bare bands' conductivity masses, averaged over each edge's carriers at 300 K", "program": "The DFT code and BoltzTraP2 26.3.1", "known_error": "In our tests against HSE06 with spin–orbit coupling, r²SCAN's mean masses were 8% off for the electrons of 12 semiconductors and 13% off for the holes of nine, which were mostly too light."}, "notes": ["A carrier's mass is the harmonic mean over directions.", "The distance to the next band is the least at one k-point, among the states within 0.1 eV of the edge.", "Coordinates of k are in the reciprocal axes of the conventional cell.", "The remaining notes are on the crystal's structure and ground state.", "The gap in r²SCAN+rVV10 is typically 20 to 30% too narrow, by our tests."], "structure": {"cell": {"a": 6.477, "b": 16.477, "c": 6.437}, "sites": [["Cs", "8j", 0.2302, 0.1734, 0], ["Li", "4a", 0, 0, 0.25], ["Ga", "4b", 0.5, 0, 0.25], ["As", "8j", 0.2219, 0.4192, 0]], "relaxed_in": "r²SCAN+rVV10", "starting_structure": "a calculated one, made by putting other elements into a structure from the Materials Project or the Crystallography Open Database and relaxing it with the learned potential PET-OMat"}, "values": {"electron_mass_mₑ": 0.62, "electron_masses_by_direction_mₑ": {"along c": 0.36, "along a": 0.55, "along b": 3.9}, "electron_density_of_states_mass_mₑ": 1.5, "effective_density_of_conduction_states_at_300_K_per_cm3": 4.7e+19, "conduction_bottom_at": "Γ", "distance_to_the_next_conduction_band_eV": 0.06, "hole_mass_mₑ": 0.97, "hole_masses_by_direction_mₑ": {"along a": 0.48, "along c": 1.1, "along b": 7.6}, "hole_density_of_states_mass_mₑ": 1.5, "effective_density_of_valence_states_at_300_K_per_cm3": 4.7e+19, "valence_top_at": "zone-boundary point k = (0, 1, 0)", "distance_to_the_next_valence_band_eV": 0.08}, "ground_state": {"method": "r²SCAN+rVV10", "program": "dft", "energy_above_hull_meV_per_atom": 0, "magnetic_order": "none"}, "run_times": {"this_property": ["r²SCAN+rVV10 single point with band energies, 6 runs (12 atoms, 32 k-points): from 7 s (bands at 32 k-points) to 21 s (bands at 320 k-points) on 16 vCPUs, summing to 94 s.", "BoltzTraP2, band interpolation and Boltzmann transport (12 atoms, 5 bands, 693 irreducible k-points): 15 s on 4 vCPUs (Intel Xeon).", "Together these used 26 vCPU-minutes."]}}